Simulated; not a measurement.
{"formula": "Ca5MgGa2", "space_group": "I4/mcm", "property": "plasma frequency and Fermi velocity", "method": {"name": "r²SCAN", "program": "The DFT code and BoltzTraP2 26.3.1", "known_error": "In our tests on 28 metals, its plasma frequencies missed the measured ones by 13% in the median and were mostly too high, most of all in the magnets Fe and FeSn, at 1.7 and 2.6 times the measured."}, "notes": ["BoltzTraP2 interpolated the bands from 728 irreducible k-points. The sums over the Fermi surface are at 300 K, without spin–orbit coupling. The plasma frequency is Drude's, unscreened. All electrons are taken to have one mean free path λ, which isn't calculated. Correlations that make electrons heavier are left out.", "These are the figures of the magnetic order that is given, and can change much with that order."], "caution": "The crystal's structure or ground state is in some doubt; see the notes after the results.", "structure": {"cell": {"a": 8.151, "c": 15.279}, "sites": [["Ca", "4c", 0, 0, 0], ["Ca", "16l", 0.1716, 0.6716, 0.1352], ["Mg", "4a", 0, 0, 0.25], ["Ga", "8h", 0.3865, 0.8865, 0]], "relaxed_in": "r²SCAN", "starting_structure": "a calculated one from the Alexandria database"}, "values": {"plasma_frequency_eV": 2.66, "rms_fermi_velocity_1e5_m_per_s": 2.91, "resistivity_times_mean_free_path_1e-16_ohm_m2": 22.1, "lowest_plasma_frequency_eV": 2.56, "highest_plasma_frequency_eV": 2.85, "resistivity_times_mean_free_path_along_best_axis_1e-16_ohm_m2": 20.4, "resistivity_times_mean_free_path_along_worst_axis_1e-16_ohm_m2": 23.0, "spin_polarisation_of_current_percent": 3}, "ground_state": {"method": "r²SCAN", "program": "dft", "energy_above_hull_meV_per_atom": 37, "magnetic_order": "ferromagnetic", "kind_of_order_is_decided_in_this_method": false}, "notes_on_the_results": {"notes": ["The plasma frequency is 2.56 eV in the ab plane and 2.85 along c, with a root mean square of 2.66.", "The resistivity times λ is 23.0 × 10⁻¹⁶ Ω m² in the ab plane and 20.4 along c, with a harmonic mean of 22.1.", "The mean plasma frequency is 1.91 eV for the majority spin and 1.85 eV for the minority spin, which add in squares. In these sums the two spins have 0.54 and 0.47 states per eV and atom, with root-mean-square velocities of 2.86 and 2.98 × 10⁵ m/s. With one relaxation time, the current's spin polarisation is 3%, in favour of the majority spin.", "The remaining notes are on the crystal's structure and ground state.", "The magnetic order is undecided, since no order with opposed spins was tried. DFT often gives a metal weak moments that the real one lacks, so this one's may not be real."]}, "run_times": {"this_property": ["r²SCAN single point with band energies, 9 runs (16 atoms, 200 k-points, spin-polarised): from 52 s (bands at 20 k-points) to 2.6 min (bands at 728 k-points) on 16 vCPUs (AMD EPYC), summing to 15 min.", "BoltzTraP2, band interpolation and Boltzmann transport, 5 runs (16 atoms): from 4 s (18 bands, 20 irreducible k-points) to 12 s (20 bands, 728 irreducible k-points) on 4 vCPUs (AMD EPYC), summing to 32 s.", "Together these used 4.0 vCPU-hours."]}}